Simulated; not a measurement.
{"formula": "NaBr", "space_group": "Fm-3m", "property": "the band gap in LAK, TASK, mTASK or HLE17, semilocal stand-ins for a hybrid", "method": {"name": "a meta-GGA made for gaps, starting from the crystal as relaxed in r²SCAN+rVV10", "program": "VASP 6.6.1", "settings": {"functional": "LAK"}, "run_in": "LAK", "in_general": "Each meta-GGA is self-consistent on the ground state's structure and magnetic order, without spin–orbit coupling. In our tests against measured gaps, mean errors for s–p semiconductors and wide-gap insulators were: TASK +0.1 and −0.5 eV, mTASK +0.4 and +0.5, LAK −0.2 and −2.4, HLE17 −0.3 and −1.7, and r²SCAN −0.6 and −2.5. All were low for oxides with empty d shells, and TASK averaged −0.7 in oxides and fluorides. VASP gives the levels, and our own scripts find the band edges. Any check in GPAW calls Libxc through a wrapper of our own for LAK and HLE17, and makes some of its PAW files afresh."}, "structure": {"cell": {"a": 5.897}, "sites": [["Na", "4a", 0, 0, 0], ["Br", "4b", 0.5, 0.5, 0.5]], "relaxed_in": "r²SCAN+rVV10", "starting_structure": "a measured one from the Crystallography Open Database"}, "values": {"band_gap_in_LAK_in_eV": 5.25, "excess_of_the_least_direct_gap_over_the_band_gap_in_LAK_in_eV": 0}, "notes_on_the_results": {"notes": ["Band gap in LAK, by VASP, on the structure that r²SCAN+rVV10 gave: 5.25 eV, direct, at Γ.", "Band gap in r²SCAN+rVV10 itself, by our DFT code in the ground state: 4.99 eV, direct, at Γ."]}, "run_times": {"this_calculation": ["VASP, LAK ground state and band-edge search (2 atoms, 6×6×6 k-mesh): 25 s on 16 vCPUs (Intel Xeon)."]}}